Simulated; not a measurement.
{"step": "Cu(hfac)2* + H* → Cu(hfac)* + Hhfac*", "abbreviations": {"Hhfac": "hexafluoroacetylacetone (enol), C5H2O2F6", "hfac": "hexafluoroacetylacetonate, C5HO2F6"}, "face": "θ-CuAl₂(001)", "about": "Part of a network of reactions for the thermal atomic layer deposition of CuAl2 on itself. The slab was cut from the crystal at rev-vdW-DF2's lattice (a = 6.044, c = 4.870 Å), and is 7.1 Å thick, with its lowest 55% of atoms held and Al outermost. In rev-vdW-DF2 it had the lowest surface energy of 29 endings of 9 low-index faces that aren't polar, each in its smallest cell, at chemical potentials midway between those of the film's equilibria with its two neighbouring solids. In rev-vdW-DF2's tests of this slab with Cl, CO and an adatom, a finer k-mesh than the energies' moved an energy of adsorption by up to 0.07 eV (5.8%), a wider cell (where the site was the same) by 0.02 eV (1.8%), and more held layers by 0.10 eV (8.0%), where the percentages are of those energies' mean size. The film is taken to be this form of the crystal, though it may grow in another, or be amorphous.", "method": "Plane-wave PAW DFT in our DFT code. rev-vdW-DF2 made the structures and vibrations, from starts that learned potentials proposed, and r²SCAN+rVV10, optB88-vdW and RPBE are single points on those structures. optB88-vdW is close kin to rev-vdW-DF2, so their agreement shows little, and RPBE has no dispersion, so it binds large fragments too weakly. A star marks what is adsorbed. Each fragment is alone in its cell on a clean face, where a film that grows is crowded and rough. Energies are electronic, with no zero-point energy unless they say so. The slab is Al80Cu30, with its lowest 60 atoms held, in a cell of 1.83 nm² by 25 Å, with a dipole correction. Its k-mesh is 2×2 shifted for structures and 3×3 for energies, which are extrapolated from a Gaussian smearing of 0.2 eV. Each energy had a search for lower electronic states. rev-vdW-DF2's also tested for a magnet, and the other methods have spin only where it found one. Wavenumbers are with the slab held still, so by the reduced mass the stretch of a bond to one of its atoms is too low, by up to about half where that atom is much the lighter. Reactants and products are each at their lowest found, and apart, from runs that aren't among those timed here. For a metal complex that any cycle doses, a whole silane, H2, O2, O3 and N2O, that is only among the forms in which it lands from the gas. Atoms count as bonded within 1.22 times the sum of their covalent radii plus 0.1 Å, and hollows of different stacking aren't told apart.", "search": "The learned potential PET-MAD began 32 scans, and refined the lowest, which it also tried at 24 other places. Another learned potential climbed from 32 copies of the lowest tops. DFT tried 1 of the lowest paths, and a lower one may exist. Moves between sites and conformers are taken to be faster than the step. One calculator jumped between all these structures, which is the likely cause of any warning on its trajectory's energy.", "known_errors": ["Against 15 barriers of small molecules on Ru, Rh, Ir and NiAl, derived from measurements (three are those of functionals that match molecular beams, one of them RPBE), the mean absolute error was 0.41 eV (46% of the mean size) in rev-vdW-DF2, 0.50 (55%) in r²SCAN+rVV10, 0.35 (39%) in optB88-vdW and 0.16 (18%) in RPBE. On average rev-vdW-DF2 put the 7 from the gas 0.56 eV (77%) too low, the 5 splittings on the surface 0.29 eV (31%) too low and the 3 recombinations 0.28 eV (22%) too high. In rev-vdW-DF2, 29 differences between them of over 0.2 eV (0.87 on average) were 58% off, and 86% had the right sign. So rev-vdW-DF2 missed our pass mark (0.2 eV and 25%, with differences under 50% off and 85% right in sign). RPBE met it. Trends between faces are barely tested. No measured case had a halogen, a precursor or a large ligand, or was on Mo or a silicide.", "In all 26 whole reactions that were checked against tabulated enthalpies (of metal halides, carbonyls and RuO₄), all four methods put the way from the gaseous precursor to the film too far uphill, by a mean 1.6 to 1.9 eV a molecule (47% to 57% of the mean size). Their spread doesn't show this error, and how it's shared among the steps is unknown.", "A random 162 steps were searched again on PET-MAD alone, about three times as hard and from another seed. In rev-vdW-DF2 its top was over 0.1 eV lower (about 14% of a typical barrier) in 24, and that much higher in 11. Only 10 of the lower ones were converged saddles that lead to the products, and those were at most 0.5 eV lower.", "As a test of the program alone, VASP made r²SCAN+rVV10 single points on the same structures for 1099 steps of smaller fragments without spin. Its barriers differed from our DFT code's by a mean 0.004 eV (0.6% of their mean size), and by at most 0.03."], "outcome": "The top is a saddle that was converged on DFT's forces, with a negative curvature along its mode. DFT relaxations from its two sides gave the structures before and after it. Those could stop at 0.05 eV/Å, so either may be a shelf and no true minimum.", "top_above_the_reactants_eV": {"rev-vdW-DF2": 1.21, "r²SCAN+rVV10": 1.15, "optB88-vdW": 1.36, "RPBE": 1.25, "range": "0.21 eV, 17% of their mean size (0.21 eV without RPBE)"}, "reaction_energy_eV": {"rev-vdW-DF2": -0.64, "r²SCAN+rVV10": -0.55, "optB88-vdW": -0.54, "RPBE": -0.51, "range": "0.13 eV, 23% of their mean size (0.10 eV without RPBE)", "signs": "agree"}, "rates": {"about": "By transition-state theory, at kT/h over the highest in free energy of the top and the two sides, with no tunnelling, diffusion or count of equivalent paths. Where two fragments meet, a constant is per site, and is to be multiplied by both coverages. The adsorbate's atoms vibrate harmonically on a rigid slab, with imaginary modes and those under 50 cm⁻¹ raised to that, which understates the entropy of what is loosely bound.", "°C": [200, 300, 400], "forward": {"rev-vdW-DF2_zero_point_change_to_the_top_eV": -0.03, "rev-vdW-DF2_prefactor_over_the_top_at_300_°C_per_s": "3.4e+12", "log10_rate_constant_per_s": {"rev-vdW-DF2": [0.0, 2.2, 3.8], "r²SCAN+rVV10": [0.6, 2.7, 4.2], "optB88-vdW": [-1.6, 0.9, 2.6], "RPBE": [-0.4, 1.8, 3.4], "range": [2.2, 1.8, 1.6], "range_without_RPBE": [2.2, 1.8, 1.6]}}, "backward": {"rev-vdW-DF2_zero_point_change_to_the_top_eV": -0.13, "rev-vdW-DF2_prefactor_over_the_top_at_300_°C_per_s": "6.2e+13", "log10_rate_constant_per_s": {"rev-vdW-DF2": [-4.6, -1.4, 0.9], "r²SCAN+rVV10": [-3.0, 0.0, 2.1], "optB88-vdW": [-5.2, -1.8, 0.6], "RPBE": [-3.7, -0.5, 1.6], "range": [2.2, 1.8, 1.5], "range_without_RPBE": [2.2, 1.8, 1.5]}}}, "in_rev-vdW-DF2": {"apart": {"Cu(hfac)2*": "Cu to 4 Al and 1 Cu; O to 1 Al (×3); C to 1 Al (×2); F to 1 Al; O to 2 Al", "H*": "H to 1 Al", "Cu(hfac)*": "Cu to 3 Al and 1 Cu; O to 1 Al; C to 1 Al; O to 2 Al", "Hhfac*": "O to 2 Al; C to 2 Al; C to 1 Al (×2); O to 1 Al"}, "along_the_path": {"before": {"eV_against_the_top_on_the_structures_mesh": -1.21, "parting_Cu1–O16_Å": 2.13, "forming_O16–H30_Å": 2.49, "bonded": "Cu to 4 Al and 1 Cu; O to 1 Al (×3); C to 1 Al (×2); F to 1 Al; O to 2 Al; H to 2 Al"}, "top": {"eV_against_the_top_on_the_structures_mesh": 0.0, "parting_Cu1–O16_Å": 2.63, "forming_O16–H30_Å": 1.22, "bonded": "Cu to 4 Al and 1 Cu; O to 1 Al (×3); C to 1 Al (×2); F to 1 Al; O to 2 Al"}, "after": {"eV_against_the_top_on_the_structures_mesh": -0.13, "parting_Cu1–O16_Å": 2.79, "forming_O16–H30_Å": 1.0, "bonded": "Cu to 4 Al and 1 Cu; O to 1 Al (×3); C to 1 Al (×2); F to 1 Al; O to 2 Al"}}, "at_the_top": {"bonds_to_the_slab_Å": {"Cu1–Cu(s)": [2.35], "Cu1–Al(s)": [2.53, 2.69, 2.69, 2.71], "O2–Al(s)": [1.86], "C6–Al(s)": [2.11], "O7–Al(s)": [1.79], "F10–Al(s)": [2.33], "O16–Al(s)": [1.98], "C20–Al(s)": [2.13], "O21–Al(s)": [1.9, 1.9]}, "own_bonds_Å": {"Cu1–O2": 2.07, "O2–C3": 1.36, "C3–C4": 1.34, "C4–C6": 1.48, "C6–O7": 1.44, "C6–C8": 1.52, "C8–F9": 1.35, "C8–F10": 1.4, "C8–F11": 1.35, "C3–C12": 1.51, "C12–F13": 1.35, "C12–F14": 1.38, "C12–F15": 1.35, "O16–C17": 1.38, "C17–C18": 1.34, "C18–C20": 1.47, "C20–O21": 1.49, "C20–C22": 1.52, "C22–F23": 1.37, "C22–F24": 1.36, "C22–F25": 1.36, "C17–C26": 1.5, "C26–F27": 1.38, "C26–F28": 1.35, "C26–F29": 1.35, "O16–H30": 1.22}, "bader_charge_e": -4.96, "bader_charges_e": {"Cu1": 0.03, "O2": -1.32, "C3": 0.55, "C4": -0.03, "C6": -0.0, "O7": -1.3, "C8": 1.66, "F9": -0.64, "F10": -0.69, "F11": -0.62, "C12": 1.71, "F13": -0.63, "F14": -0.64, "F15": -0.62, "O16": -1.21, "C17": 0.48, "C18": -0.01, "C20": -0.06, "O21": -1.41, "C22": 1.7, "F23": -0.67, "F24": -0.62, "F25": -0.64, "C26": 1.73, "F27": -0.64, "F28": -0.61, "F29": -0.63}, "work_function_eV": {"clean": 4.06, "with_it": 4.59}, "d_band_centre_of_the_bonded_atoms_when_clean_eV": -3.81, "largest_move_of_a_slab_atom_Å": 0.67, "wavenumbers_cm-1": "1130i 33 34 36 41 45 49 52 54 65 66 77 77 91 103 125 129 143 150 164 167 176 199 202 232 238 267 279 290 301 309 326 342 355 361 373 378 424 457 460 471 482 488 491 505 515 545 558 571 592 613 614 632 658 679 683 726 731 756 783 798 817 834 851 861 912 923 975 989 1007 1034 1047 1059 1078 1094 1099 1107 1129 1136 1170 1177 1181 1254 1270 1307 1320 1646 1659 3092 3096", "structure_Å": "Cu1 0.00 0.00 1.34; O2 1.48 -1.30 1.97; C3 2.51 -1.04 2.83; C4 3.24 0.08 2.88; H5 4.06 0.11 3.61; C6 3.08 1.29 2.03; O7 1.73 1.52 1.58; C8 3.49 2.48 2.88; F9 4.80 2.45 3.20; F10 3.28 3.70 2.21; F11 2.79 2.62 4.02; C12 2.77 -2.21 3.74; F13 3.80 -2.00 4.59; F14 3.07 -3.34 3.02; F15 1.68 -2.52 4.49; O16 -2.49 0.48 2.03; C17 -3.44 1.08 2.84; C18 -3.69 2.39 2.81; H19 -4.44 2.78 3.50; C20 -3.05 3.42 1.96; O21 -1.82 2.97 1.27; C22 -2.67 4.57 2.89; F23 -1.80 5.45 2.30; F24 -2.04 4.16 4.02; F25 -3.76 5.27 3.28; C26 -4.14 0.12 3.75; F27 -4.81 -0.84 3.04; F28 -3.27 -0.55 4.55; F29 -5.04 0.73 4.54; H30 -2.83 -0.54 1.44; Cu(s) -0.29 0.18 -0.99; Al(s) -2.08 1.36 0.30; Al(s) 1.24 1.95 -0.08; Al(s) -1.59 -1.75 0.07; Al(s) 1.60 -1.55 0.14; Al(s) 4.24 0.96 0.31; Al(s) 3.39 4.38 -0.02; Al(s) -4.32 3.81 0.29; Al(s) -1.18 4.16 -0.07"}}, "notes": ["Whatever has over nine atoms other than H is in a wider cell than the rest. Each energy is taken against its own cell's clean slab."], "run_times": ["a search for a fragment's poses with the learned potential PET-MAD (139 atoms): 3,090 s on 16 vCPUs (AMD EPYC).", "a search for a step's saddles with the learned potential PET-MAD (140 atoms): 3,535 s on 16 vCPUs (AMD EPYC).", "rev-vdW-DF2 search for a saddle and its ends in our DFT code, with the learned potential PET-MAD choosing the steps (140 atoms): 935 s on 16 vCPUs (AMD EPYC).", "rev-vdW-DF2 relaxation of a slab in our DFT code (110 atoms): 31 s on 16 vCPUs (AMD EPYC).", "rev-vdW-DF2 single point on a slab in our DFT code, with a search for lower electronic states, 3 runs (110 to 140 atoms): 31 to 394 s each on 16 vCPUs (AMD EPYC).", "r²SCAN+rVV10 single point on a slab in our DFT code, with a search for lower electronic states, 2 runs (110 to 140 atoms): 165 to 375 s each on 16 vCPUs (AMD EPYC).", "optB88-vdW single point on a slab in our DFT code, with a search for lower electronic states, 2 runs (110 to 140 atoms): 66 to 138 s each on 16 vCPUs (AMD EPYC).", "RPBE single point on a slab in our DFT code, with a search for lower electronic states, 2 runs (110 to 140 atoms): 41 to 103 s each on 16 vCPUs (AMD EPYC).", "searches for saddles and their ends with a learned potential, and not DFT (140 atoms): 48 s on one shared H100.", "rev-vdW-DF2 force constants of an adsorbate by finite differences in our DFT code, 5 runs (140 atoms): 1,322 to 2,980 s each on 16 vCPUs (AMD EPYC, Intel Xeon)."]}